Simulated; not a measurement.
{"formula": "SnGe2Se3", "space_group": "P2_1/m", "property": "band gap", "method": {"name": "HSE06, without phonons or spin–orbit coupling, but for the values that name the coupling", "program": "dft", "known_error": "In our tests on 27 semiconductors to which it gave under 1 eV, HSE06 missed the measured gap by 0.2 eV on average."}, "notes": ["HSE06's band edges were sought on its k-mesh, at points where the ground state's bands lie at or near their edges, and where its own levels pointed to a narrower gap. So a place that symmetry doesn't fix is usually taken from those bands, and is only rough.", "The change that spin–orbit coupling makes to the gap is from HSE06 made self-consistent with it.", "Coordinates of k are in the reciprocal axes of the conventional cell."], "structure": {"cell": {"a": 6, "b": 3.886, "c": 13.131, "beta": 96.93}, "sites": [["Sn", "2e", 0.015, 0.25, 0.2469], ["Ge", "2e", 0.5082, 0.25, 0.9146], ["Ge", "2e", 0.8414, 0.25, 0.5768], ["Se", "2e", 0.0838, 0.25, 0.8946], ["Se", "2e", 0.2548, 0.25, 0.5499], ["Se", "2e", 0.4578, 0.25, 0.2115]], "relaxed_in": "r²SCAN+rVV10", "starting_structure": "a calculated one from the Alexandria database"}, "values": {"band_gap_eV": 0.45, "gap_type": "indirect", "valence_top_at": "near k = (0.33, 0, 0.37)", "conduction_bottom_at": "zone-boundary point k = (0, 0, 0.5)", "least_direct_gap_eV": 0.52, "least_direct_gap_at": "zone-boundary point k = (0, 0, 0.5)", "band_gap_with_spin_orbit_eV": 0.43, "least_direct_gap_with_spin_orbit_eV": 0.5}, "ground_state": {"method": "r²SCAN+rVV10", "program": "dft", "energy_above_hull_meV_per_atom": 43, "band_gap_eV": 0.25, "band_gap_with_spin_orbit_eV": 0.23, "magnetic_order": "none"}, "notes_on_the_results": {"notes": ["The coupling changes the ground state's gap by at most a third, and on average narrows its direct gaps by under a third of the least one, so the bands are taken not to be inverted by it."]}, "run_times": {"this_property": ["HSE06 single point with band energies, 6 runs (12 atoms): from 19 s (18 k-points, bands at 5 k-points) to 43 s (70 k-points, bands at 7 k-points) on 16 vCPUs (AMD EPYC), summing to 3.0 min.", "HSE06+SOC single point with band energies, 2 runs (12 atoms, 30 k-points): 64 s (bands at 3 k-points) and 1.9 min (bands at 7 k-points) on 32 vCPUs (AMD EPYC).", "Together these used 2.4 vCPU-hours."]}}